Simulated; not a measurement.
{"formula": "Mg5Pd", "space_group": "P4/mmm", "property": "Bader charges", "method": {"name": "r²SCAN, with Bader's analysis of the density", "program": "our DFT code", "known_error": "In our tests on over 100 crystals, our DFT code's and VASP's mean charges of an element differed by 0.01 e in the median, and by about 0.3 e at most, in perchlorates, where our DFT code's match a calculation with all the electrons."}, "notes": ["Sites are numbered by element in the order of the structure's list, and are given only where an element's atoms differ by 0.05 e or more.", "A Bader charge is not an oxidation state: in a salt it's usually smaller, and in an alloy it also counts how the atoms share the space.", "Our own script averages the atoms' charges, and gives any maximum of the density on a bond between two like atoms of a non-metal or metalloid to those atoms.", "Electrons between the atoms, as in an electride, count as an atom's unless the density has a maximum there."], "caution": "The crystal's structure or ground state is in some doubt; see the notes after the results.", "values": {"mean_charges_e": {"Mg": 0.52, "Pd": -2.59}, "charges_of_unlike_sites_e": {"Mg1": 0.11, "Mg2": 1.44, "Mg3": -0.2}, "mean_basin_volumes_Å3": {"Mg": 17.0, "Pd": 35.8}}, "structure": {"cell": {"a": 3.251, "c": 11.434}, "sites": [["Mg", "1a", 0, 0, 0], ["Mg", "2g", 0, 0, 0.3707], ["Mg", "2h", 0.5, 0.5, 0.185], ["Pd", "1d", 0.5, 0.5, 0.5]], "relaxed_in": "r²SCAN", "starting_structure": "a calculated one from the Alexandria database"}, "ground_state": {"method": "r²SCAN", "program": "our DFT code", "energy_above_hull_meV_per_atom": 39, "magnetic_order": "none"}, "notes_on_the_results": {"notes": ["The remaining notes are on the crystal's structure and ground state.", "Learned potentials relaxed some other structures of this formula and put them higher, and DFT didn't calculate them, so one may still be lower."]}, "run_times": {"this_property": ["Our DFT code, r²SCAN single point with Bader charges (6 atoms, 726 k-points): 12 s on 4 vCPUs (AMD EPYC)."]}}